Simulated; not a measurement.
{"formula": "Ag5AsSe4", "space_group": "P1", "property": "electric field gradients and quadrupole couplings", "method": {"name": "r²SCAN+rVV10", "program": "dft", "known_error": "In our tests on 74 crystals, 83 quadrupole couplings of various elements lay typically 10% from the measured ones, and within 25% four times in five, though small ones can be far off."}, "notes": ["The gradients are for atoms at rest. Vzz is the tensor's principal value of largest size. A coupling is the size of eQVzz/h, for the isotope's tabulated quadrupole moment Q (Stone, IAEA, INDC(NDS)-0833, 2021). A site's number counts its element's sites in the structure's order.", "The remaining notes are on the crystal's structure and ground state.", "r²SCAN+rVV10 puts Cu's and Ag's filled d levels too high, so such a compound's gap is typically 0.6 to 1.1 eV too narrow, and can close."], "caution": "Some of these results are doubtful; see the notes after them.", "structure": {"cell": {"a": 4.361, "b": 6.647, "c": 7.8, "alpha": 94.12, "beta": 91.54, "gamma": 80.26}, "sites": [["Ag", "1a", 0, 0, 0], ["Ag", "1a", -0.3231, 0.2963, 0.6479], ["Ag", "1a", 0.2505, 0.983, 0.6653], ["Ag", "1a", 1.1072, 0.5625, 0.8159], ["Ag", "1a", 0.4352, -0.0041, 0.2994], ["As", "1a", 0.1121, 0.5599, 0.3138], ["Se", "1a", -0.0777, 0.2426, 0.3501], ["Se", "1a", 0.4154, 0.2237, 0.9179], ["Se", "1a", 0.8449, 0.7511, 0.5593], ["Se", "1a", 0.7465, 0.7, 0.0988]], "relaxed_in": "r²SCAN+rVV10", "starting_structure": "a calculated one from the Alexandria database"}, "values": {"sites": {"Ag1": {"Vzz_1e21_V_per_m2": -9.07, "asymmetry": 0.59}, "Ag2": {"Vzz_1e21_V_per_m2": -14.2, "asymmetry": 0.11}, "Ag3": {"Vzz_1e21_V_per_m2": -11.2, "asymmetry": 0.32}, "Ag4": {"Vzz_1e21_V_per_m2": 11.5, "asymmetry": 0.79}, "Ag5": {"Vzz_1e21_V_per_m2": -11.8, "asymmetry": 0.31}, "As": {"Vzz_1e21_V_per_m2": -14.2, "asymmetry": 0.19, "Vzz_axis": "along a", "isotope": "75As", "quadrupole_coupling_size_MHz": 106, "highest_NQR_line_MHz": 53.5}, "Se1": {"Vzz_1e21_V_per_m2": 26.6, "asymmetry": 0.56}, "Se2": {"Vzz_1e21_V_per_m2": -8.86, "asymmetry": 0.81}, "Se3": {"Vzz_1e21_V_per_m2": 26.2, "asymmetry": 0.47}, "Se4": {"Vzz_1e21_V_per_m2": 28.2, "asymmetry": 0.35}}}, "ground_state": {"method": "r²SCAN+rVV10", "program": "dft", "energy_above_hull_meV_per_atom": 28, "magnetic_order": "none"}, "notes_on_the_results": {"notes": ["By Löwdin's projections, As's p orbital along the axis of Vzz holds 1.13 electrons, and the two across it 0.87 each on average. These counts move charge from anions to cations, so they compare only between sites with like neighbours, and to about 0.03 electron. In our tests such counts followed large changes of a gradient, but not always those of about 10%.", "Where the asymmetry is near 1, Vzz's sign and axis say little.", "The remaining notes are on the crystal's structure and ground state.", "The crystal's relaxation moved far from the starting structure."]}, "run_times": {"this_property": ["r²SCAN+rVV10 single point with electric field gradients (10 atoms, 180 k-points): 20 s on 16 vCPUs (AMD EPYC).", "r²SCAN+rVV10 single point (10 atoms, 180 k-points): 30 s on 16 vCPUs (AMD EPYC).", "Together these used 13 vCPU-minutes."]}}